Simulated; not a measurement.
{"film": "amorphous In–Ga–Zn oxide (In:Ga:Zn = 3:1:1)", "defect": "one F in place of an O", "series": "F atoms in place of O in amorphous In–Ga–Zn oxide (In:Ga:Zn = 3:1:1), from site to site", "method": "Plane-wave PAW DFT in our DFT code, at the one k-point (¼, ¼, ¼) and at the film's own fixed lattice. r²SCAN found the structures, with the middle of a smooth cutoff at 330 eV in the searches and then at 540 eV. HSE06, DD-PBE0 and HISS are single points at those structures, at 510 eV. DD-PBE0 has 1/ε∞ = 0.26 of exact exchange, by the film's calculated ε∞, and HISS is a double range-separated hybrid. An even number of electrons was relaxed without spin, and then tested for a lower magnetic state in r²SCAN, but not in the hybrids. \"HSE06, relaxed\" is no single point, but has each structure converged again in HSE06. At each charge DFT relaxed starting structures about the site. Where a first round of those gave a form of the wanted sort, with an even number of electrons, a learned potential proposed more. The lowest form of that sort was taken, which needn't be the lowest in the cell. Where hops were searched, it then settled, step by step, into any lower minimum that it reaches with its charge kept, either over less than 0.2 eV or, if that minimum is no hop away, by a way no higher than its lowest hop. The film wasn't annealed about it. At +1 it's the ion F⁻ at the chosen O's site, or within 2.5 Å of it. At −1, r²SCAN searched for a form that traps two further electrons on metals, of which one lies within 4.2 Å of that site or of the ion. Where there is none, or the level (+1/−1) lies over the conduction edge, it's a shallow donor as far as this search shows, and any such trap is at most metastable. Its starts had the ion at or beside its site, so that form and level are for an ion that has had no time to diffuse away. Parting into a neutral vacancy and a distant ion is often lower, and is estimated apart, where both were calculated. That adds the vacancy's formation energy to that of the added ion that is its cell's lowest in r²SCAN, with no interaction or barrier. Charge 0 wasn't searched, since all three traps of one electron that we tested gave it to the band in a larger cell. A formation energy has the Fermi level at the same method's conduction edge, counts F from ½F₂ and O from ½O₂ at rest, and has Kumagai and Oba's correction for a charge's images. A level (q/q′) is the Fermi level at which those charges' lowest forms tie. Unless they say otherwise, levels are counted from the same method's conduction edge in the perfect cell, with its atoms at rest, so a positive one is in the band. The valence edge is that cell's highest filled level, and a level under it means that the holes would rather be in the band. Two charges' forms may lie at different places, and what is calculated from both then includes the energy of that move. The edges are from a 2×2×2 mesh through Γ. Electrons that spread over more than a quarter of the atoms are the band's, and give no value. Atoms' charges and spins, lengths and harmonic wavenumbers are r²SCAN's, the last with all but the defect's own atoms held. A free energy adds the ideal gases, those atoms' modes and an O₂'s spin states, less the chosen O's three modes for each O of the film that those atoms include or replace, and no other change in the film's vibrations or edges. To see whether the glass itself had relaxed, each of r²SCAN's forms was undone and relaxed, which can miss a gain. A form one hop away wasn't, and may include one. It's the end of a hop that was recorded, and others may end lower. In, Ga and Zn count as bonded to O, F or N within 2.65, 2.35 and 2.5 Å, and to Cl within 0.35 more. Two anions are bonded within 2.1 Å, or 2.3 with Cl. A metal's count of O leaves out an added O₂. Its bond to O is broken or made if it passes that length by 0.15 Å on both sides. Coordinates are in Å from the middle of the defect's anions, or from the O that has most of a lone hole, as are a form's distances to the chosen site and to other forms. The film's change leaves out any atom that is added or taken out, with its bonds.", "film's_making": "The film is modelled by 8 cubic, periodic and stoichiometric cells of 168 atoms, with no surface and no hydrogen of their own. A learned potential cooled each from a melt, at 10 K/ps from 1,900 to 700 K, at no pressure. r²SCAN relaxed the cells to zero pressure, though a cube keeps a shear stress of about 1 GPa, and aged them: it put a vacancy (neutral, and +2) or a proton at each O, or a hydride beside each metal atom, relaxed, undid that and relaxed again, and kept any form that was over 0.04 eV lower with no O–O or metal–metal bond. A wider search can still find lower ones. A sputtered or ALD film isn't made so, and its structure may differ.", "known_errors": "At 30 sites of ten such defects in three compositions, r²SCAN's search was repeated with up to twice the starts and other random shakes. Of their 55 forms, 51 kept their energy within 0.05 eV. The other four differed by 0.3 to 0.5 eV (20 to 35% of r²SCAN's mean gap), two each way, so a search can miss a lower form. The two that fell were among the five traps beside F or Cl, so the level (+1/−1) may well be too high, there by 0.15 eV. In cells four times as large, relaxed again in r²SCAN at the lower cutoff and with no new search, 55 formation energies moved by 0.13 eV, and 39 levels by 0.12 (root mean squares; both about 9% of that gap). Those of charged added O, of two holes and of two trapped electrons moved by up to 0.5. At the same structures, 16 r²SCAN levels differed in VASP by 0.04 eV, and 47 formation energies by 0.08 (root mean squares; 3 and 6% of that gap). From each method's conduction edge, 27 two-electron levels of added O, and of N, F or Cl in an O's place, lay on average 0.60 eV higher in r²SCAN than in the RPA with G₀W₀'s edge, and 0.42 higher in HSE06 (20 and 14% of G₀W₀'s gap). DD-PBE0's and HISS's differed from the RPA's by 2 and 4% of it (root mean squares).", "lab_check": "No energy or level of this defect in an amorphous film was compared with a measurement, so those and their trends with composition are unchecked. In crystals, the enthalpies of making ZnF₂ and GaF₃ from their metals' oxides and F₂, with O₂ given off, were compared with measured ones, at 298 K and with r²SCAN's harmonic modes. HSE06's were 2.5% off (0.05 eV for each F; a root mean square), within our bar of 0.2 eV, r²SCAN's and DD-PBE0's 3%, and HISS's 6%. In crystalline In₂O₃ and ZnO, r²SCAN's search found no form that traps further electrons. That agrees with measured films of In₂O₃ and (Mg,Zn)O, in which F is a shallow donor, though most of their F gives no carrier. HSE06's gap of amorphous InGaZnO₄ is 21% under measured ones, and DD-PBE0's and HISS's are 8 to 9% over.", "cell": {"atoms": "In42 Ga14 Zn14 O98", "side_Å": 12.91, "film's_density_g/cm³": 6.27}, "site": "cell 2, site 159 (In2Zn2), an O that was chosen at random, apart from its cell's others", "that_O_in_the_perfect_film": {"its_metals_(and_how_many_O_each_has)": "Zn at 2.00 Å (4 O), Zn at 2.06 Å (4 O), In at 2.12 Å (5 O), In at 2.21 Å (6 O)", "Bader_charge_e": -1.29, "electron's_potential_energy_over_the_mean_at_O_eV": -0.01, "atoms_within_3.5_Å_of_it_xyz": "O 0.00 0.00 0.00; Zn 1.88 0.67 0.09; Zn -0.27 -1.80 -0.97; In -0.38 -0.47 2.04; In -1.26 1.17 -1.38; O -1.97 -0.85 -1.57; O 2.50 -1.19 0.47; O -2.61 1.32 0.34; O 1.46 0.24 2.71; Zn -3.03 -0.76 0.20; O -2.21 -1.37 1.87; O 1.78 2.70 0.41; O 0.01 0.78 -3.19; O 1.02 -2.15 -2.38; O 2.72 1.07 -1.68; O -0.27 3.02 -1.65"}, "cell's_gap_eV": {"r²SCAN": 1.07, "HSE06": 2.12, "DD-PBE0": 2.9, "HISS": 3.01, "HSE06, relaxed": 2.19}, "calculated_static_permittivity_in_the_correction": 13.9, "charges": [{"charge": "+1", "starting_structures": "22", "it_is": "a fluoride ion", "its_anions": [{"atom": "F", "its_metals_(and_how_many_O_each_has)": "Zn at 2.15 Å (3 O), In at 2.21 Å (4 O), In at 2.33 Å (5 O)", "Bader_charge_e": -0.81}], "from_the_chosen_site_Å": 0.24, "film's_change": {"furthest_move": "Zn by 0.46 Å"}, "atoms_within_3.5_Å_xyz": "F 0.00 0.00 0.00; Zn 2.07 0.56 0.06; In -0.37 -0.72 2.05; In -1.33 1.03 -1.62; Zn -0.42 -2.31 -1.40; O -1.89 -1.04 -1.69; O -2.56 1.11 0.17; O 2.49 -1.29 0.38; O 1.46 0.05 2.61; O 1.83 2.51 0.31; O -2.15 -1.59 1.68; Zn -3.02 -0.95 0.07; O -0.26 2.83 -1.77; O 0.02 0.59 -3.31; O 2.73 0.88 -1.80; O -1.31 0.90 2.99; In -1.82 2.42 1.60", "its_own_atoms'_wavenumbers_cm⁻¹": [319, 284, 156], "formation_energy_eV": {"r²SCAN": -1.32, "HSE06": -1.14, "DD-PBE0": -0.81, "HISS": -0.81, "HSE06, relaxed": -1.1}, "of_which_the_images'_correction_in_r²SCAN_eV": 0.1, "to_add_for_a_free_energy_eV": {"against": "1 bar of F₂ and 0.2 bar of O₂", "100 °C": -0.08, "250 °C": -0.11, "400 °C": -0.14}}, {"charge": "−1", "starting_structures": "39, of which 33 shared their charge with a band, or had no bond to hold it", "it_is": "a fluoride ion, with two electrons trapped near it", "its_anions": [{"atom": "F", "its_metals_(and_how_many_O_each_has)": "Zn at 2.04 Å (3 O), In at 2.22 Å (5 O), Zn at 2.25 Å (3 O), In at 2.57 Å (4 O)", "Bader_charge_e": -0.82}], "trapped_electrons": {"of_the_highest_filled_level": "In with 4 O has 17% (and gains 0.51 e), Zn with 4 O has 8% (and gains 0.18 e)", "closest_of_those_metals": "In–Zn at 2.92 Å, against 3.24 in the perfect film"}, "from_the_chosen_site_Å": 0.33, "film's_change": {"furthest_move": "O by 1.21 Å", "move_over_0.5_Å": "2 O", "bonds_broken": "1 In–O and 1 Zn–O", "bonds_made": "1 In–O and 1 Ga–O"}, "atoms_within_3.5_Å_xyz": "F 0.00 0.00 0.00; Zn 1.93 0.54 0.42; In -1.46 1.09 -1.27; Zn -0.43 -2.06 -0.82; In -0.88 -0.76 2.29; O -2.01 -0.97 -1.37; O 2.37 -1.34 0.65; O -2.67 1.13 0.56; O -0.10 0.67 -2.97; O 1.07 0.01 2.85; O 1.66 2.49 0.70; O 2.60 0.95 -1.43; O -0.40 2.91 -1.38; Zn -3.10 -0.93 0.41; O 0.93 -2.29 -2.13; In 1.97 -0.50 -2.82", "its_own_atoms'_wavenumbers_cm⁻¹": [385, 204, 146], "trapped_electrons'_Kohn–Sham_level_from_the_conduction_edge_eV": {"r²SCAN": 0.4, "HSE06": 0.16, "DD-PBE0": -0.46, "HISS": 0.0, "HSE06, relaxed": -0.44}, "formation_energy_eV": {"r²SCAN": 0.61, "HSE06": 0.62, "DD-PBE0": 0.36, "HISS": 0.72, "HSE06, relaxed": 0.45}, "of_which_the_images'_correction_in_r²SCAN_eV": 0.04, "to_add_for_a_free_energy_eV": {"against": "1 bar of F₂ and 0.2 bar of O₂", "100 °C": -0.08}}], "between_the_charges'_forms_in_r²SCAN_Å": {"+1 and −1": 0.4}, "levels_from_the_conduction_edge_eV": {"(+1/−1)": {"r²SCAN": 0.96, "HSE06": 0.88, "DD-PBE0": 0.58, "HISS": 0.77, "HSE06, relaxed": 0.77}}, "stablest_of_these_charges_at_the_conduction_edge,_before_any_hop": {"r²SCAN": "+1", "HSE06": "+1", "DD-PBE0": "+1", "HISS": "+1", "HSE06, relaxed": "+1"}, "those_methods_agree_on_it": true, "formation_energy_of_this_site's_bare_vacancy,_before_any_settling_elsewhere,_by_charge_eV": {"+2": {"r²SCAN": 3.2, "HSE06": 3.37, "DD-PBE0": 4.07, "HISS": 4.51, "HSE06, relaxed": 3.45}, "0": {"r²SCAN": 4.0, "HSE06": 3.78, "DD-PBE0": 3.83, "HISS": 4.33, "HSE06, relaxed": 3.72}}, "energy_of_filling_it_from_½F₂,_with_electrons_at_the_conduction_edge_eV": {"from charge 0 to +1": {"r²SCAN": -5.32, "HSE06": -4.93, "DD-PBE0": -4.64, "HISS": -5.14, "HSE06, relaxed": -4.81}, "from charge +2 to +1": {"r²SCAN": -4.52, "HSE06": -4.51, "DD-PBE0": -4.88, "HISS": -5.32, "HSE06, relaxed": -4.54}}, "if_it_parts_into_that_vacancy_and_a_distant_ion": {"added_ions_compared_in_this_cell": 2, "formation_energy_of_the_lowest_at_−1_eV": {"r²SCAN": -3.19, "HSE06": -3.13, "DD-PBE0": -3.49, "HISS": -3.78, "HSE06, relaxed": -3.17}, "its_sum_with_the_neutral_vacancy's_eV": {"r²SCAN": 0.81, "HSE06": 0.65, "DD-PBE0": 0.34, "HISS": 0.55, "HSE06, relaxed": 0.55}, "that_sum_over_the_searched_form_at_−1_eV": {"r²SCAN": 0.21, "HSE06": 0.04, "DD-PBE0": -0.02, "HISS": -0.18, "HSE06, relaxed": 0.1}, "level_(+1/−1)_with_that_sum,_from_the_conduction_edge_eV": {"r²SCAN": 1.06, "HSE06": 0.9, "DD-PBE0": 0.57, "HISS": 0.68, "HSE06, relaxed": 0.82}}, "notes": ["At charge −1, in r²SCAN, HSE06 and HISS, the highest filled level lies over the conduction edge or within 0.3 eV of it, so in a larger cell the band may take its electrons.", "In r²SCAN, HSE06, DD-PBE0, HISS and relaxed HSE06 it's a shallow donor here, unless the ion can leave its site behind, and this form at −1 is at most metastable."], "note_on_the_runs": "A run of rough relaxations has up to four, with the time of all and the steps of the longest.", "run_times": ["rough r²SCAN relaxations of a search, in our DFT code, 21 runs (168 atoms): 106 to 1,162 s each on 4 vCPUs (AMD EPYC, Intel Xeon).", "relaxations with a learned potential, and not DFT (168 atoms): 5 s on one shared H100.", "r²SCAN relaxation and single point, in our DFT code, 3 runs (168 atoms): 228 to 994 s each on 8 vCPUs (AMD EPYC, Intel Xeon).", "single points in HSE06, DD-PBE0, HISS, with the search for lower states, in our DFT code, 2 runs (168 atoms): 43 to 65 s each on one H100.", "HSE06 relaxation and single point, in our DFT code, 2 runs (168 atoms): 27 to 35 s each on one H100.", "r²SCAN force constants by finite differences, in our DFT code, 3 runs (168 atoms): 181 to 617 s each on 8 vCPUs (AMD EPYC, Intel Xeon).", "the molecule F₂ in each method, with its modes, in our DFT code (2 atoms): 148 s on 8 vCPUs (AMD EPYC).", "the molecule O₂ in each method, in our DFT code (2 atoms): 46 s on one H200.", "r²SCAN relaxation and single point, in our DFT code (168 atoms): 20 s on one H200.", "single points in HSE06, DD-PBE0, HISS, with the search for lower states, in our DFT code (168 atoms): 60 s on one H200.", "HSE06 relaxation and single point, in our DFT code (168 atoms): 28 s on one H200.", "single points in r²SCAN, HSE06, DD-PBE0, HISS, with the search for lower states, in our DFT code (168 atoms): 138 s on one H200.", "single points in HSE06, with the search for lower states, in our DFT code (168 atoms): 41 s on one H200."]}